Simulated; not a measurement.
{"formula": "Na6Zn(SO4)4·2H2O", "space_group": "P-1", "property": "elastic stiffness", "method": {"name": "r²SCAN, from the stresses under strains of about 1% with the atoms relaxed, at 0 K", "program": "dft", "known_error": "In our tests of r²SCAN on semiconductors and insulators without moments, the bulk modulus was typically 6% from the measured one (167 crystals), and the shear modulus 4%, mostly too high (57)."}, "notes": ["The constants are the independent ones, in Voigt's notation, with x along a and y in the plane of a and b.", "The first three moduli are a polycrystal's, as Hill's means of Reuss's and Voigt's bounds, and they give the sound speeds and the Debye temperature. The hydrostatic bulk modulus is a single crystal's, in the limit of zero pressure. The minimum conductivity is Cahill's estimate of what vibrations alone would carry in the same solid fully disordered, at high temperature, and isn't the crystal's.", "An elastically stable crystal can still have unstable vibrations.", "The remaining notes are on the crystal's structure and ground state.", "The gap in r²SCAN is typically 20 to 30% too narrow, by our tests."], "structure": {"cell": {"a": 6.033, "b": 6.759, "c": 10.076, "alpha": 109.38, "beta": 92.99, "gamma": 104.84}, "sites": [["Na", "2i", 0.0468, 0.4569, 0.6697], ["Na", "2i", 0.389, 0.1997, 0.4617], ["Na", "2i", 0.4424, 0.8128, 0.1044], ["Zn", "1a", 0, 0, 0], ["H", "2i", 0.0118, 0.2485, 0.8672], ["H", "2i", 0.0806, 0.3894, 0.0339], ["S", "2i", 0.123, 0.9415, 0.6746], ["S", "2i", 0.4445, 0.4058, 0.1996], ["O", "2i", 0.0152, 0.2773, 0.4236], ["O", "2i", 0.0141, 0.9017, 0.316], ["O", "2i", 0.0361, 0.734, 0.0388], ["O", "2i", 0.1744, 0.9307, 0.8189], ["O", "2i", 0.2655, 0.5211, 0.1967], ["O", "2i", 0.335, 0.1642, 0.1228], ["O", "2i", 0.348, 0.0146, 0.6279], ["O", "2i", 0.365, 0.5172, 0.8735], ["O", "2i", 0.4635, 0.5531, 0.6522]], "relaxed_in": "r²SCAN", "starting_structure": "a calculated one from the Materials Project"}, "values": {"bulk_modulus_GPa": 43.5, "shear_modulus_GPa": 22.8, "young_modulus_GPa": 58.2, "poisson_ratio": 0.28, "elastically_stable": true, "elastic_constants_GPa": {"C11": 68.0, "C12": 20.7, "C13": 35.6, "C22": 71.7, "C23": 27.6, "C33": 93.4, "C44": 27.3, "C55": 23.3, "C66": 19.1, "C14": 6.8, "C15": 3.0, "C16": 0.8, "C24": -4.4, "C25": 4.5, "C26": 2.0, "C34": 3.3, "C35": -3.2, "C36": 3.6, "C45": 3.8, "C46": 4.7, "C56": 3.0}, "density_g_per_cm3": 2.79, "hydrostatic_bulk_modulus_GPa": 42.4, "bulk_modulus_bounds_GPa": [42.4, 44.5], "shear_modulus_bounds_GPa": [21.7, 23.9], "universal_anisotropy_index": 0.56, "bulk_over_shear_modulus": 1.91, "young_moduli_along_x_y_z_GPa": [50.8, 58.6, 68.3], "linear_compressibilities_along_x_y_z_per_TPa": [9.8, 9.67, 4.13], "longitudinal_sound_speed_km_per_s": 5.14, "transverse_sound_speed_km_per_s": 2.86, "mean_sound_speed_km_per_s": 3.18, "debye_temperature_K": 423, "minimum_lattice_thermal_conductivity_W_per_m_K": 1.2}, "ground_state": {"method": "r²SCAN", "program": "dft", "energy_above_hull_meV_per_atom": 0, "magnetic_order": "none"}, "run_times": {"this_property": ["r²SCAN relaxation in a fixed cell for the elastic constants, 13 runs (33 atoms, 60 k-points): from 21 s (3 steps) to 42 s (7 steps) on 16 vCPUs (AMD EPYC), summing to 7.2 min."]}}